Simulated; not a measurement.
{"property": "XPS core-level shifts at a defect", "host": "silicon", "formula": "Si", "space_group": "Fd-3m", "defect": "Ga on a site of Si next to N on a site of Si", "symbol": "Ga_Si–N_Si(0)", "charge": 0, "series": ["Core-level shifts of Ga in silicon", "Core-level shifts of N in silicon", "Core-level shifts of the host's atoms around a guest on a site of Si next to N on a site of Si in silicon"], "method": "Every value is calculated by DFT, and not measured, in the plane-wave PAW program VASP 6.6.1. The cell has 216 sites, on a lattice from r²SCAN in our DFT code, with one mean-value k-point, a cutoff of 410 eV, a finer grid for the density than usual and the PAW files Ga_d_GW, N and Si_GW. The start is the lowest state of this charge in an earlier search of many sites, shapes and spins, in r²SCAN and HSE06. Its relaxation is in the meta-GGA r²SCAN, as a closed shell. That state's bonds, charges and core levels are used to choose at most three atoms, within 5.5 Å of the defect. On that structure, r²SCAN, the screened hybrid HSE06 and the GGA PBEsol give each one's binding energy as the difference of two total energies (ΔSCF), without and with a whole core hole. Its electron leaves the cell, the valence electrons relax, and the atoms and the other core electrons are held. The hole has no spin, and there is no spin–orbit coupling. Such an energy holds a constant of the PAW file, so only its shift is given, from a reference in the same supercell. Our own code aligns each cell with the perfect one by its far atoms' core levels, and takes out the potential of a charged defect's images, as Kumagai and Oba's point charges (Phys. Rev. B 89, 195205) in the crystal's calculated static permittivity. The warm-ups start from neutral atoms' density, which in a charged cell draws a harmless warning from VASP's mixer (BRMIX).", "definitions": "A positive shift is to a higher binding energy. It's that between two peaks of one sample, with one Fermi level, in the limit of few defects. A defect that moves the Fermi level also moves all the peaks together, which isn't counted. A charged defect's own potential is counted, with no screening by free carriers or by a nearby defect of the other sign. The initial-state part is from the Kohn–Sham core level in the ground state, and the screening part is the rest, which is negative where the electrons screen the hole better than at the reference. The final state is the one that an SCF with a closed shell reached, and there are no satellites, widths or intensities. Few atoms lie beside a dilute defect, so a shift doesn't show that its peak could be seen. A small v is a vacancy.", "lab_check": "This method missed its lab check, whose mark was a mean miss of 25%. On 36 shifts of a host's atom with one or two known bonds changed, r²SCAN's mean miss was 0.63 eV, or 56% of the measured shifts' mean size (59% in HSE06 and 52% in PBEsol). Of the 34 that were measured at 0.3 eV or more, it gave 33 the right sign and 1 almost no shift, but it gave the smaller shift of Si–H in silicon the wrong sign. All are lines of O, C, Si, Ge or As, so no metal's line was checked, and none was measured at a lone defect in a bulk crystal. They are of the same bond at a surface, at an interface or in a film, where its strain, screening and charge differ. Our shift was too large in 13 of the 14 where our defect was charged (mostly O–H), and too small in 15 of the 22 where it was neutral. On 6 shifts between two forms of a guest, mostly in heavily doped or implanted samples, r²SCAN's mean miss was 2.55 eV (89%), with every sign right. Most of that miss is from two shifts in SiO₂ between forms of opposite charge, which it made about 2.5 times too large.", "known_error": "In our tests in r²SCAN, a cell about twice as large moved 35 shifts at 16 charged defects by a mean 0.02 eV (1.5% of their mean size) and at most 0.08, and 12 shifts at 6 neutral ones by a mean 0.04 eV (6%) and at most 0.15, at a deep defect in silicon. A cutoff of 600 eV with harder PAW files for the light elements moved 20 shifts by a mean 0.01 eV (0.7%). Like atoms' core levels in the perfect cells differ by up to 0.04 eV, and mostly by under 0.01, so a shift of under 0.1 eV means little. Searching 61 defects again, with three times the random moves, found a lower state at 7 of their 183 stable charges (4%).", "notes": ["With one k-point, atoms that should be alike beside a deep defect in silicon can differ in their places and shifts, and the most shifted of them is the one given. ", "In our tests on a few gas molecules, the frozen core of this PAW file for Si made Si 2p shifts about 10% larger than all-electron ΔSCF's in PySCF with bonds to F or Cl, and about 20% with bonds to O."], "lines": [{"line": "Ga 2p", "atom": "Ga1", "which": "the defect's own Ga", "neighbours_in_r²SCAN": "3 Si at 2.37 to 2.38 Å and 1 N at 2.93 Å", "against": "the line of Ga_Si(-1) in the same crystal", "shift_eV": {"r²SCAN": 1.24, "HSE06": 1.32, "PBEsol": 1.09}, "agreement_between_methods": "The three methods agree on the sign. They span 0.23 eV, or 19% of their mean size.", "parts_in_r²SCAN_eV": {"initial_state": 1.07, "screening": 0.17}, "alignment_and_images_included_in_r²SCAN_eV": 0.18, "reference_sites_in_r²SCAN": [{"neighbours": "4 Si at 2.38 Å"}]}, {"line": "N 1s", "atom": "N2", "which": "the defect's own N", "neighbours_in_r²SCAN": "3 Si at 1.87 to 1.88 Å", "against": "the line of N_Si(-1) in the same crystal", "shift_eV": {"r²SCAN": 0.92, "HSE06": 0.95, "PBEsol": 0.82}, "agreement_between_methods": "The three methods agree on the sign. They span 0.13 eV, or 14% of their mean size.", "parts_in_r²SCAN_eV": {"initial_state": 0.98, "screening": -0.06}, "alignment_and_images_included_in_r²SCAN_eV": 0.2, "reference_sites_in_r²SCAN": [{"neighbours": "3 Si at 1.83 Å"}]}, {"line": "Si 2p", "atom": "Si4", "which": "the Si whose bonds the defect changes most, or one of several such, which is on or near a site of its own, 1.9 Å from the nearest part of the defect", "neighbours_in_r²SCAN": "1 N at 1.87 Å and 3 Si at 2.38 to 2.43 Å", "against": "the line of Si in the perfect crystal", "shift_eV": {"r²SCAN": 1.06, "HSE06": 1.09, "PBEsol": 0.96}, "agreement_between_methods": "The three methods agree on the sign. They span 0.13 eV, or 13% of their mean size.", "parts_in_r²SCAN_eV": {"initial_state": 1.0, "screening": 0.06}, "alignment_and_images_included_in_r²SCAN_eV": -0.04, "reference_sites_in_r²SCAN": [{"neighbours": "4 Si at 2.36 Å"}]}], "structure_in_r²SCAN": {"shape": "One Ga lies on a 4-fold site of Si, with 3 Si at 2.37 to 2.38 Å and 1 N at 2.93 Å. One N lies 0.38 Å from a 4-fold site of Si, with 3 Si at 1.87 to 1.88 Å. Those two atoms are 2.93 Å apart.", "largest_force_eV_per_Å": 0.02, "triplet_above_the_closed_shell_at_this_structure_and_k_point_eV": 0.98, "nearest_and_most_shifted_atoms": {"columns": "atom, x, y and z (Å from the defect's middle), and initial-state shift (eV; Ga 2p, N 1s and Si 2p) from its own site in the perfect crystal, or for one of the defect's own atoms from its reference", "rows": ["Ga1 -0.845 0.844 0.845 +1.07", "N2 0.845 -0.844 -0.845 +0.98", "Si3 1.812 -1.811 0.436 +1.00", "Si4 -0.437 -1.811 -1.812 +1.00", "Si5 1.813 0.439 -1.812 +0.99", "Si6 0.683 2.130 2.130 -0.27", "Si7 -2.130 2.130 -0.683 -0.27", "Si8 -2.131 -0.686 2.131 -0.27", "Si9 3.311 -0.651 -3.310 -0.02", "Si10 0.651 -3.310 -3.310 -0.02", "Si11 3.311 -3.310 -0.651 -0.02", "Si12 -3.464 0.739 3.464 -0.01", "Si13 -3.464 3.465 0.739 -0.01", "Si14 -0.738 3.465 3.464 -0.01", "Si15 0.604 1.985 -3.243 +0.14", "Si16 3.243 1.985 -0.604 +0.14", "Si17 3.242 -0.605 1.985 +0.14", "Si18 -1.986 -0.605 -3.242 +0.14"]}, "references": {"Ga_Si(-1)": "One Ga lies on a 4-fold site of Si, with 4 Si at 2.38 Å.", "N_Si(-1)": "One N lies 0.76 Å from a 4-fold site of Si, with 3 Si at 1.83 Å."}, "primitive_cell_Å": ["0.0000 2.7221 -2.7221", "-2.7221 -2.7221 0.0000", "0.0000 2.7221 2.7221"], "supercell_matrix": [[-3, -6, -3], [-3, 0, 3], [-3, 0, -3]], "nearest_image_Å": 16.3}, "run_times": ["r²SCAN relaxation in VASP, with core levels and a triplet's single point, 3 runs (216 atoms): 1,546 to 2,010 s each on 16 vCPUs (AMD EPYC, Intel Xeon).", "r²SCAN relaxation of the perfect cell in VASP, with core levels (216 atoms): 643 s on 16 vCPUs (AMD EPYC).", "r²SCAN single point in VASP, and its Bader charges in critic2 (216 atoms): 1,472 s on 16 vCPUs (AMD EPYC).", "r²SCAN single points without a core hole and with each, in VASP, from a semilocal warm-up, 4 runs (216 atoms): 589 to 2,203 s each on 16 vCPUs (AMD EPYC, Intel Xeon).", "HSE06 single point without a core hole, in VASP, from a semilocal warm-up, 4 runs (216 atoms): 1,165 to 2,011 s each on 16 vCPUs (AMD EPYC, Intel Xeon).", "HSE06 single point with a core hole, in VASP, from a semilocal warm-up, 6 runs (216 atoms): 1,392 to 2,526 s each on 16 vCPUs (AMD EPYC, Intel Xeon).", "PBEsol single points without a core hole and with each, in VASP, from a semilocal warm-up, 4 runs (216 atoms): 281 to 961 s each on 16 vCPUs (AMD EPYC, Intel Xeon).", "PBEsol single point without a core hole, in VASP, from a semilocal warm-up (216 atoms): 143 s on 16 vCPUs (Intel Xeon)."]}